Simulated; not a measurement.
{"formula": "K3Sc2AlSe6", "space_group": "C2/m", "property": "relaxed structure and formation energy", "method": {"name": "r²SCAN+rVV10", "program": "dft"}, "notes": ["A learned potential took the relaxation's first steps, and DFT finished it. No distortion of lower symmetry was looked for, except any that an order of spins or orbitals brings, so the crystal may be unstable against one.", "The hull is built from a list of measured and predicted phases of these elements, in the same method. Most of those were relaxed by a learned potential and then loosely by DFT, which in a few left the potential's cell as it was.", "In our tests the cohesive energies of 22 transition metals missed by 0.4 eV per atom on average, and a compound carries its elements' errors in proportion.", "A label such as K1 counts that element's sites, in the structure's order.", "The formation energy is relative to bcc K, hcp Sc (ferromagnetic in r²SCAN+rVV10, unlike the real metal; the moments lower that metal by about 40 meV per Sc atom), fcc Al and trigonal Se.", "Our list of phases has no other structure of this formula, so none was compared.", "The gap in r²SCAN+rVV10 is typically 20 to 30% too narrow, by our tests."], "values": {"formation_energy_eV_per_atom": -1.644, "energy_above_hull_meV_per_atom": 64, "cohesive_energy_eV_per_atom": 4.24, "band_gap_eV": 1.68, "gap_is_direct": false, "least_direct_gap_eV": 2.12, "density_g_per_cm3": 3.91, "volume_Å3_per_atom": 25.04, "magnetic_order": "none", "dimensions_of_bonding": 3, "is_polar": false, "nearest_neighbours_Å": {"Al–Se": 2.61, "Sc–Se": 2.73, "K–Se": 3.2}, "neighbours": {"K1": "6 Se (4 at 3.20 and 2 at 3.29 Å)", "K2": "6 Se (2 at 3.21, 2 at 3.23 and 2 at 3.27 Å)", "Sc": "6 Se at 2.73 Å [ScSe₆ octahedron, angles 83 to 95°]", "Al": "6 Se (4 at 2.61 and 2 at 2.62 Å) [AlSe₆ octahedron]", "Se1": "1 Al at 2.62 Å, 2 Sc at 2.73 Å and 3 K (2 at 3.23 and 1 at 3.29 Å)", "Se2": "1 Al at 2.61 Å, 2 Sc at 2.73 Å and 3 K (1 at 3.20, 1 at 3.21 and 1 at 3.27 Å)"}, "shortest_distances_of_other_pairs_Å": {"K–K": 3.88, "Sc–Sc": 3.92, "Sc–Al": 3.93}, "lowest_mixture_of_other_formulas": [{"formula": "KScSe2", "space_group": "R-3m", "share_of_atoms": 0.667, "formation_energy_eV_per_atom": -1.891, "structure_is_by_analogy": true}, {"formula": "KAlSe2", "space_group": "C2/c", "share_of_atoms": 0.333, "formation_energy_eV_per_atom": -1.342, "structure_is_from": "the Materials Project"}], "energy_above_that_mixture_meV_per_atom": 64}, "structure": {"cell": {"a": 6.803, "b": 11.789, "c": 7.832, "beta": 106.87}, "sites": [["K", "2a", 0, 0, 0], ["K", "4g", 0, 0.3289, 0], ["Sc", "4h", 0, 0.1662, 0.5], ["Al", "2d", 0, 0.5, 0.5], ["Se", "4i", 0.2444, 0, 0.6938], ["Se", "8j", 0.224, 0.3399, 0.6922]], "relaxed_in": "r²SCAN+rVV10", "before_relaxation": {"source": "a calculated one from the Alexandria database", "space_group": "C2/m", "cell": {"a": 6.879, "b": 11.913, "c": 7.943, "beta": 106.82}, "sites": [["K", "2a", 0, 0, 0], ["K", "4g", 0, 0.3295, 0], ["Sc", "4h", 0, 0.1662, 0.5], ["Al", "2d", 0, 0.5, 0.5], ["Se", "4i", 0.2437, 0, 0.6913], ["Se", "8j", 0.2233, 0.3399, 0.69]]}}, "notes_on_the_results": {"notes": ["Through its 6 Se, Sc shares edges with 3 Sc and 3 Al. Through its 6 Se, Al shares edges with 6 Sc. That count leaves out K.", "No moments survive from a start with parallel spins.", "The band gap is indirect, from Γ to a point near k = (0.33, 1, −0.4). The least direct gap lies at Γ. Here k is in the reciprocal axes of the conventional cell."], "on_the_method": {"known_error": "On compounds with a large volume per atom in our tests, it missed measured formation enthalpies by 0.06 eV per atom and volumes by 1.7% on average. Its competing phases and elements may have used any of our builds. Put on one zero, their energies agreed within 0.13 meV per atom in nine of ten, but about one magnetic run in fifty ended in another state."}}, "run_times": {"relaxation_and_ground_state": ["The learned potential PET-MAD, first guess at the structure, which DFT may not use (12 atoms): 10 s on 4 vCPUs (Intel Xeon).", "r²SCAN+rVV10 single point (12 atoms, 32 k-points, spin-polarised): 22 s on 4 vCPUs (Intel Xeon).", "r²SCAN+rVV10 single point (12 atoms, 180 k-points): 11 s on 16 vCPUs (Intel Xeon).", "r²SCAN+rVV10 relaxation (12 atoms, 32 k-points, 4 steps): 7 s on 16 vCPUs (Intel Xeon).", "r²SCAN+rVV10 single point with band energies (12 atoms, 40 k-points, bands at 77 k-points): 10 s on 16 vCPUs (Intel Xeon).", "r²SCAN+rVV10 single point with band energies (12 atoms, 40 k-points, bands at 15 k-points): 16 s on 4 vCPUs (Intel Xeon).", "Together these used 11 vCPU-minutes."]}}